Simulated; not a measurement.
{"formula": "Sr4Pt2Ag", "space_group": "Cm", "property": "electric field gradients and quadrupole couplings", "method": {"name": "r²SCAN", "program": "dft", "known_error": "These runs use's own PAW data, which differ from the ground state's."}, "notes": ["The gradients are for atoms at rest. Vzz is the tensor's principal value of largest size. A coupling is the size of eQVzz/h, for the isotope's tabulated quadrupole moment Q (Stone, IAEA, INDC(NDS)-0833, 2021). A site's number counts its element's sites in the structure's order.", "Spin–orbit coupling is left out, which can move the gradients at and beside Pt. In our tests it moved some heavy elements' by next to nothing, and Bi's in Bi₂Se₃ by over half."], "caution": "Some of these results are doubtful; see the notes after them.", "structure": {"cell": {"a": 12.215, "b": 9.335, "c": 8.268, "beta": 109.15}, "sites": [["Sr", "2a", 0, 0, 0], ["Sr", "2a", 0.0078, 0, 0.5261], ["Sr", "2a", 0.4847, 0, 0.9978], ["Sr", "2a", 0.4943, 0, 0.5154], ["Sr", "4b", 0.2173, 0.238, 0.8684], ["Sr", "4b", 0.2368, 0.2333, 0.3761], ["Pt", "2a", 0.2749, 0, 0.1447], ["Pt", "2a", 0.282, 0, 0.6513], ["Pt", "4b", 0.4371, 0.2518, 0.7276], ["Ag", "2a", 0.781, 0, 0.153], ["Ag", "2a", 0.7856, 0, 0.6496]], "relaxed_in": "r²SCAN", "starting_structure": "a calculated one from the Alexandria database"}, "values": {"sites": {"Sr1": {"Vzz_1e21_V_per_m2": -1.97, "asymmetry": 0.09, "isotope": "87Sr", "quadrupole_coupling_size_MHz": 14.5, "highest_NQR_line_MHz": 2.42}, "Sr2": {"Vzz_1e21_V_per_m2": -2.42, "asymmetry": 0.55, "isotope": "87Sr", "quadrupole_coupling_size_MHz": 17.9, "highest_NQR_line_MHz": 2.9}, "Sr3": {"Vzz_1e21_V_per_m2": 1.54, "asymmetry": 0.99, "isotope": "87Sr", "quadrupole_coupling_size_MHz": 11.4, "highest_NQR_line_MHz": 1.73}, "Sr4": {"Vzz_1e21_V_per_m2": -1.92, "asymmetry": 0.0, "isotope": "87Sr", "quadrupole_coupling_size_MHz": 14.2, "highest_NQR_line_MHz": 2.36}, "Sr5": {"Vzz_1e21_V_per_m2": -2.38, "asymmetry": 0.84, "isotope": "87Sr", "quadrupole_coupling_size_MHz": 17.6, "highest_NQR_line_MHz": 2.75}, "Sr6": {"Vzz_1e21_V_per_m2": 6.18, "asymmetry": 0.22, "isotope": "87Sr", "quadrupole_coupling_size_MHz": 45.5, "highest_NQR_line_MHz": 7.56}, "Pt1": {"Vzz_1e21_V_per_m2": 7.84, "asymmetry": 0.82, "Vzz_axis": "along c"}, "Pt2": {"Vzz_1e21_V_per_m2": 15.7, "asymmetry": 0.58, "Vzz_axis": "along c"}, "Pt3": {"Vzz_1e21_V_per_m2": 12.1, "asymmetry": 0.46, "Vzz_axis": "at 84° to its shortest bond (to Ag)"}, "Ag1": {"Vzz_1e21_V_per_m2": -2.76, "asymmetry": 0.39}, "Ag2": {"Vzz_1e21_V_per_m2": 6.48, "asymmetry": 0.61}}}, "ground_state": {"method": "r²SCAN", "program": "dft", "energy_above_hull_meV_per_atom": 30, "magnetic_order": "none"}, "notes_on_the_results": {"notes": ["By Löwdin's projections in the DFT code, Pt1's d orbitals hold 9.25 electrons, and dxy + dx²−y² − (dxz + dyz)/2 − dz² is +0.01, with z along the axis of Vzz; Pt2's d orbitals hold 9.21 electrons, and dxy + dx²−y² − (dxz + dyz)/2 − dz² is −0.01, with z along the axis of Vzz; Pt3's d orbitals hold 9.23 electrons, and dxy + dx²−y² − (dxz + dyz)/2 − dz² is −0.02, with z along the axis of Vzz. These counts move charge from anions to cations, so they compare only between sites with like neighbours, and to about 0.03 electron. A positive imbalance makes Vzz more positive, but uneven p orbitals, which aren't counted, often outweigh it.", "The gradient at Pt1, Pt2 and Pt3 is what is left of large parts that cancel.", "At Sr1, Sr2, Sr3, Sr4, Sr5, Sr6, Ag1 and Ag2, a coarser mesh of k-points may change the gradient by up to a quarter, or by 0.04 × 10²¹ V/m² where it is small.", "We haven't compared a gradient at Pt1, Pt2 and Pt3 with measurement, so the known error doesn't cover it.", "Where the asymmetry is near 1, Vzz's sign and axis say little."]}, "run_times": {"this_property": ["r²SCAN single point with electric field gradients (14 atoms, 432 k-points): 3.1 min on 16 vCPUs (Intel Xeon).", "r²SCAN single point with electric field gradients on a coarser k-mesh as a check (14 atoms, 243 k-points): 2.7 min on 4 vCPUs (Intel Xeon).", "r²SCAN single point (14 atoms, 243 k-points): 61 s on 16 vCPUs (AMD EPYC).", "Together these used 77 vCPU-minutes."]}}